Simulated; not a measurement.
{"formula": "Ag2SnTeS2", "space_group": "Imm2", "property": "point defect", "of": {"defect": "Sb on Sn's site"}, "method": {"name": "HSE06 supercell at one k-point, with the atoms held where r²SCAN+rVV10 left them after a search in PBEsol, and corrected for its size", "program": "VASP 6.6.1, with our DFT code for the band gap and the permittivities, our DFT code for the step to the valence-band top, and pydefect 0.10.1 for the correction", "known_error": "Twenty donors' levels were 0.13 eV from measured ones on average, but the eight deeper than 0.1 eV were 0.3 off and the worst 1.2. Any check of this hybrid's levels against measurement, here or in the notes, used r²SCAN's step from the supercell's highest filled level to the valence-band top. None was repeated with the hybrid's own step, which is used here. That step is calculated in our DFT code, and is taken to be the same in VASP."}, "notes": ["Charges from +1 to −1 were calculated, in a supercell of 48 atoms whose images lie 10.5 Å apart. There, at one mean-value k-point, away from Γ, VASP relaxed eleven defect structures with PBEsol, and then, with r²SCAN+rVV10, the best at each charge that the defect held. A relaxation stops, often at its first step in the second functional, once it is predicted to gain under 4 meV more in the first or 8 meV in the second, and that gain is counted. One that runs out of steps may have up to 50 meV left. The size correction (after Kumagai and Oba) uses a static permittivity of 10.4 to 12.3 by axis, from our DFT code's perturbation theory with r²SCAN. That functional gives this crystal a direct gap of only 0.37 eV, so the permittivity is a rough one, from a coarse k-mesh that avoids the points of high symmetry.", "Only the nearest neighbours are listed, so longer bonds may be left out.", "The remaining notes are on the crystal's structure and ground state.", "r²SCAN+rVV10 puts Cu's and Ag's filled d levels too high, so such a compound's gap is typically 0.6 to 1.1 eV too narrow, and can close."], "caution": "Some of these results are doubtful; see the notes after them.", "values": {"host_band_gap_eV": 0.94, "stable_charges": [1, 0, -1], "transition_levels": [{"charges": "+1/0", "above_valence_band_eV": 0.46, "below_conduction_band_eV": 0.48}, {"charges": "0/-1", "above_valence_band_eV": 0.93, "below_conduction_band_eV": 0.01}]}, "structure": {"cell": {"a": 4.295, "b": 12.346, "c": 6.053}, "sites": [["Ag", "4d", 0, 0.3155, 0], ["Sn", "2a", 0, 0, 0.0825], ["Te", "2b", 0, 0.5, 0.284], ["S", "4d", 0, 0.1661, 0.286]], "relaxed_in": "r²SCAN+rVV10", "starting_structure": "a calculated one, made by putting other elements into a structure from the Materials Project or the Crystallography Open Database and relaxing it with the learned potential PET-OMat"}, "ground_state": {"method": "r²SCAN+rVV10", "program": "our DFT code", "energy_above_hull_meV_per_atom": 67, "magnetic_order": "none"}, "notes_on_the_results": {"notes": ["VASP then ran HSE06 on three of the defect's structures and on the perfect cell, with the atoms held. Those are the states that were stable in r²SCAN or might become so, and the hybrid hasn't tested any other charge. The valence-band top is the perfect cell's highest level, moved by HSE06's own step from its k-point to the true top, and the gap of 0.9 eV is HSE06's by our DFT code. These values leave out spin–orbit coupling, which hardly changes the ground state's gap. The step from the perfect cell's highest filled level to the valence-band top is 0.33 eV, by two HSE06 runs in our DFT code on r²SCAN+rVV10's structures: the perfect supercell at its one k-point, and the crystal's own cell on a k-mesh. Having only one k-point shifts that level, usually downwards through the exact exchange, and counting the step from it cancels that error.", "As the Fermi level rises through the gap, the defect's charge goes from +1 to 0, then −1. (+1/0) lies 0.46 eV above the valence-band top and 0.48 eV below the conduction-band bottom. (0/−1) lies 0.93 eV above the valence-band top and 0.01 eV below the conduction-band bottom.", "Counting from the valence-band top, the study from r²SCAN+rVV10's energies, in the same gap, has (+1/0) at 0.43 eV; (0/−1) at 0.86 eV.", "At a charge of +1, it has 2 S at 2.38 Å and 2 Te at 2.82 Å, where Sn had 2 S at 2.39 Å and 2 Te at 2.81 Å. At a charge of 0, with one unpaired electron and 82% of the atoms' spin on two Te, two S and one Sb, it has 2 S at 2.44 Å and 2 Te at 2.92 Å, where Sn had 2 S at 2.39 Å and 2 Te at 2.81 Å. At a charge of −1, it has 2 S at 2.49 Å and 2 Te at 3.02 to 3.14 Å, where Sn had 2 S at 2.39 Å and 2 Te at 2.81 Å.", "Not every starting structure settled in the search for a distortion that traps an electron at a charge of +1, so a lower state at a charge of 0 may have been missed.", "The level (0/−1) lies so near the conduction-band bottom that the charge −1 may not be stable."]}, "run_times": {"this_property": ["Our DFT code, r²SCAN single point, 2 runs (6 atoms): 9 s (72 k-points) and 19 s (243 k-points) on 4 vCPUs.", "Our DFT code, r²SCAN single point with band energies, 5 runs (6 atoms, 135 k-points): from 8 s (bands at 8 k-points) to 14 s (bands at 5 k-points) on 4 vCPUs, summing to 51 s.", "Our DFT code, HSE06 single point with band energies (6 atoms, 135 k-points, bands at 4 k-points): 50 s on 16 vCPUs (AMD EPYC).", "Our DFT code, HSE06 single point (6 atoms, 135 k-points): 38 s on 16 vCPUs (AMD EPYC).", "Our DFT code, r²SCAN DFPT permittivity and Born charges with their ground state (6 atoms, 48 k-points): 2.9 min on 4 vCPUs (Intel Xeon 6975P-C).", "Our DFT code, r²SCAN DFPT Γ-point phonons with their ground state (6 atoms, 48 k-points): 12 min on 4 vCPUs (Intel Xeon Platinum 8488C).", "pydefect, finite-size charge corrections, 12 runs: 2 to 3 s each on 4 vCPUs, summing to 26 s.", "Our DFT code, HSE06 single point of the perfect supercell for the step to the valence-band top (48 atoms, 1 k-point): 34 s on 16 vCPUs (Intel Xeon).", "Our DFT code, HSE06 single point with band edges for the step to the valence-band top (6 atoms, 120 k-points): 32 s on 16 vCPUs (Intel Xeon).", "Its runs, timed or not, include those on the perfect crystal, and the semilocal search for the defect's structures."]}}